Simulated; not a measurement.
{"formula": "K2In2B2P4O16(OH)2", "space_group": "P-1", "property": "orbital make-up of the electronic states", "method": {"name": "r²SCAN, with Löwdin's projections of the states", "program": "our DFT code", "known_error": "In our tests on 61 crystals, our DFT code and VASP agreed within 0.05 eV on a centre and 1 point on a share nine times in ten, but another choice of orbitals often changes a share by 10 to 60% of itself, and typically moves a centre by 0.1 eV, or by 0.3 for an early metal's d and 0.7 for a metal's p."}, "notes": ["Our DFT code projects the states on free atoms' orbitals, made orthogonal by Löwdin's method, and our own script averages over energy, so counts and shares are approximate.", "A shell's centre is the mean energy of the middle 80% of its filled states, over all its element's atoms, and its marks are the means around their 10% and 90% points. Its count includes its share of the bonds, so a formally empty shell has one too.", "What a shell has below the lowest energy that is counted, as in the 2s bands of N, O and F, is left out, so its count can be short.", "Energies are from the valence-band top, and states are counted down to −12 eV, or −17 for K 3p and In 5s. A shell may have gaps between its marks, so its centre is a mean and needn't be a level. Weight in a distant band can pull a mark far out, and the centre too.", "The shares of the highest filled and the lowest empty state are means over any states that are degenerate with them. Those within 0.3 eV can differ, since a flatter band nearby can outweigh that state.", "These states are calculated without spin–orbit coupling, which would split In 5p.", "The remaining notes are on the crystal's structure and ground state.", "The gap in r²SCAN is typically 20 to 30% too narrow, by our tests."], "caution": "Some of these results are doubtful; see the notes after them.", "structure": {"cell": {"a": 5.273, "b": 8.216, "c": 8.475, "alpha": 88.57, "beta": 79.77, "gamma": 87.03}, "sites": [["K", "2i", 0.2207, 0.3252, 0.1127], ["In", "2i", 0.2245, 0.8071, 0.2001], ["H", "2i", 0.0686, 0.8648, 0.5227], ["B", "2i", 0.3927, 0.7347, 0.5572], ["P", "2i", 0.282, 0.9332, 0.8118], ["P", "2i", 0.3058, 0.4254, 0.6981], ["O", "2i", 0.0229, 0.9785, 0.7578], ["O", "2i", 0.0583, 0.3699, 0.7996], ["O", "2i", 0.2392, 0.8058, 0.9481], ["O", "2i", 0.2205, 0.8157, 0.4569], ["O", "2i", 0.2449, 0.6045, 0.6496], ["O", "2i", 0.3689, 0.3239, 0.5423], ["O", "2i", 0.4129, 0.0811, 0.8557], ["O", "2i", 0.4694, 0.5853, 0.2108], ["O", "2i", 0.4669, 0.849, 0.6682]], "relaxed_in": "r²SCAN", "starting_structure": "a calculated one from the Materials Project"}, "values": {"filled_shells": {"K 3p": {"electrons_per_atom": 6.0, "centre_eV": -10.69, "lower_mark_eV": -10.8, "upper_mark_eV": -10.6}, "In 5s": {"electrons_per_atom": 0.5, "centre_eV": -6.08, "lower_mark_eV": -8.0, "upper_mark_eV": -2.5}, "In 5p": {"electrons_per_atom": 0.8, "centre_eV": -4.38, "lower_mark_eV": -6.9, "upper_mark_eV": -1.9}, "H 1s": {"electrons_per_atom": 0.3, "centre_eV": -6.49, "lower_mark_eV": -7.9, "upper_mark_eV": -3.4}, "B 2p": {"electrons_per_atom": 1.1, "centre_eV": -6.4, "lower_mark_eV": -8.7, "upper_mark_eV": -3.2}, "P 3p": {"electrons_per_atom": 1.1, "centre_eV": -4.99, "lower_mark_eV": -7.8, "upper_mark_eV": -2.4}, "O 2p": {"electrons_per_atom": 5.0, "centre_eV": -2.73, "lower_mark_eV": -7.0, "upper_mark_eV": -0.4}}, "shares_within_0.3_eV_of_the_valence_band_top_percent": {"O 2p": 98, "the rest": 2}, "shares_within_0.3_eV_of_the_conduction_band_bottom_percent": {"In 5s": 37, "O 2p": 10, "H 1s": 4, "P 3p": 2, "In 5p": 1, "B 2p": 1, "the rest": 46}, "shares_of_the_highest_filled_state_percent": {"O 2p": 98, "the rest": 1}, "shares_of_the_lowest_empty_state_percent": {"In 5s": 34, "O 2p": 8, "H 1s": 4, "P 3p": 1, "In 5p": 1, "the rest": 52}}, "ground_state": {"method": "r²SCAN", "program": "our DFT code", "energy_above_hull_meV_per_atom": 0, "magnetic_order": "none"}, "notes_on_the_results": {"notes": ["The highest energy at which K 3p holds most of the states is −10.62 eV, and the next band begins 0.55 eV above that.", "The rest of the states lies in shells that aren't named, such as most elements' outer s, or in no orbital, as between the atoms. At the conduction-band bottom it is so large that the named shells are a poor description. Most metals' empty p shells aren't projected on, so their neighbours' counts and shares take in part of that weight."]}, "run_times": {"this_property": ["Our DFT code, r²SCAN single point with density of states (30 atoms, 45 k-points, 539-point k-mesh for the density of states): 71 s on 16 vCPUs (AMD EPYC)."]}}